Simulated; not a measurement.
{"formula": "Ag6SiO4(SO4)", "space_group": "I4_1/amd", "property": "band gap", "method": {"name": "HSE06, without phonons or spin–orbit coupling, but for the values that name the coupling", "program": "dft", "known_error": "In our tests on 80 compounds of Cu or Ag, HSE06 missed the measured gap by 0.35 eV on average, and was usually too narrow."}, "notes": ["The change that spin–orbit coupling makes to the gap is from HSE06 made self-consistent with it."], "values": {"band_gap_eV": 0.91, "gap_type": "direct", "valence_top_at": "Γ", "conduction_bottom_at": "Γ", "least_direct_gap_eV": 0.91, "band_gap_with_spin_orbit_eV": 0.9, "least_direct_gap_with_spin_orbit_eV": 0.9}, "structure": {"origin_choice": 2, "cell": {"a": 6.932, "c": 18.061}, "sites": [["Ag", "8e", 0, 0.25, 0.1094], ["Ag", "16f", 0.2068, 0, 0], ["Si", "4a", 0, 0.75, 0.125], ["S", "4b", 0, 0.25, 0.375], ["O", "16h", 0, 0.0543, 0.8237], ["O", "16h", 0, 0.0749, 0.4224]], "relaxed_in": "r²SCAN", "starting_structure": "a measured one from the Crystallography Open Database"}, "ground_state": {"method": "r²SCAN", "program": "dft", "energy_above_hull_meV_per_atom": 0, "band_gap_eV": 0.09, "magnetic_order": "none"}, "run_times": {"this_property": ["HSE06 single point, 4 runs (32 atoms): from 39 s (9 k-points) to 3.5 min (32 k-points) on 16 vCPUs, summing to 6.9 min.", "HSE06 single point with band energies, 2 runs (32 atoms, bands at 3 k-points): 1.8 min (9 k-points) and 4.1 min (32 k-points) on 16 vCPUs.", "r²SCAN+SOC single point with band energies (32 atoms, 75 k-points, with a search for the band edges): 18 min on 16 vCPUs (AMD EPYC).", "HSE06+SOC single point (32 atoms, 9 k-points): 4.9 min on 32 vCPUs (Intel Xeon).", "HSE06+SOC single point with band energies (32 atoms, 9 k-points, bands at 3 k-points): 3.8 min on 32 vCPUs (AMD EPYC).", "Together these used 13 vCPU-hours."]}}